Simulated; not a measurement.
{"formula": "CsTl2AcBr6", "space_group": "R3", "property": "orbital make-up of the electronic states", "method": {"name": "r²SCAN+rVV10, with Löwdin's projections of the states", "program": "our DFT code", "known_error": "In our tests on 61 crystals, our DFT code and VASP agreed within 0.05 eV on a centre and 1 point on a share nine times in ten, but another choice of orbitals often changes a share by 10 to 60% of itself, and typically moves a centre by 0.1 eV, or by 0.3 for an early metal's d and 0.7 for a metal's p."}, "notes": ["Our DFT code projects the states on free atoms' orbitals, made orthogonal by Löwdin's method, and our own script averages over energy, so counts and shares are approximate.", "A shell's centre is the mean energy of the middle 80% of its filled states, over all its element's atoms, and its marks are the means around their 10% and 90% points. Its count includes its share of the bonds, so a formally empty shell has one too.", "Energies are from the valence-band top, and states are counted down to −12 eV, or −17 for Cs 5p, Tl 6s, Tl 6p, Ac 6d and Br 4p. A shell may have gaps between its marks, so its centre is a mean and needn't be a level. Weight in a distant band can pull a mark far out, and the centre too.", "The shares of the highest filled and the lowest empty state are means over any states that are degenerate with them. Those within 0.3 eV can differ, since a flatter band nearby can outweigh that state.", "The rest of the states lies in shells that aren't named, such as most elements' outer s, or in no orbital, as between the atoms. Most metals' empty p shells aren't projected on, so their neighbours' counts and shares take in part of that weight.", "The empty d shell of Cs isn't projected on, so the other atoms' shares take in part of that weight.", "The d shell of Ac is wide enough to take in part of the neighbours' states, so its weight in the filled states can be too high.", "The f shell of Ac is empty in the free atom, so its count is mixed in from other states, and its weight in the filled states depends much on the projection.", "These states are calculated without spin–orbit coupling, which would split Br 4p, Cs 5p and Tl 6p.", "The remaining notes are on the crystal's structure and ground state.", "Without spin–orbit coupling, the gap in r²SCAN+rVV10 of a halide of Tl or Pb is typically about 10% too narrow.", "With spin–orbit coupling a gap in r²SCAN+rVV10 is usually too narrow, so it needn't be nearer the real one than the gap without."], "caution": "The crystal's structure or ground state is in some doubt; see the notes after the results.", "values": {"filled_shells": {"Cs 5p": {"electrons_per_atom": 6.0, "centre_eV": -7.05, "lower_mark_eV": -7.1, "upper_mark_eV": -7.0}, "Tl 6s": {"electrons_per_atom": 2.0, "centre_eV": -3.32, "lower_mark_eV": -4.5, "upper_mark_eV": -0.3}, "Tl 6p": {"electrons_per_atom": 0.8, "centre_eV": null, "lower_mark_eV": null, "upper_mark_eV": -1.2}, "Ac 6d": {"electrons_per_atom": 1.6, "centre_eV": null, "lower_mark_eV": null, "upper_mark_eV": -1.2}, "Ac 5f": {"electrons_per_atom": 0.4, "centre_eV": -1.4, "lower_mark_eV": -3.1, "upper_mark_eV": -0.6}, "Br 4p": {"electrons_per_atom": 5.4, "centre_eV": -1.55, "lower_mark_eV": -2.6, "upper_mark_eV": -0.8}}, "shares_within_0.3_eV_of_the_valence_band_top_percent": {"Br 4p": 64, "Tl 6s": 29, "Ac 6d": 2, "Ac 5f": 1, "Tl 6p": 1, "the rest": 1}, "shares_within_0.3_eV_of_the_conduction_band_bottom_percent": {"Tl 6p": 65, "Ac 6d": 11, "Br 4p": 6, "Ac 5f": 2, "the rest": 17}, "shares_of_the_highest_filled_state_percent": {"Br 4p": 61, "Tl 6s": 33, "Ac 6d": 3, "Tl 6p": 2, "Ac 5f": 1, "the rest": 1}, "shares_of_the_lowest_empty_state_percent": {"Tl 6p": 67, "Ac 6d": 8, "Br 4p": 5, "Ac 5f": 2, "the rest": 19}}, "structure": {"cell": {"a": 8.459, "c": 20.473}, "sites": [["Cs", "3a", 0, 0, 0], ["Tl", "3a", 0, 0, 0.219], ["Tl", "3a", 0, 0, 0.7399], ["Ac", "3a", 0, 0, 0.5266], ["Br", "9b", 0.0429, 0.7071, 0.1211], ["Br", "9b", 0.0882, 0.3758, 0.292]], "relaxed_in": "r²SCAN+rVV10", "starting_structure": "a calculated one from the Alexandria database"}, "ground_state": {"method": "r²SCAN+rVV10", "program": "our DFT code", "energy_above_hull_meV_per_atom": 90, "magnetic_order": "none"}, "notes_on_the_results": {"notes": ["Part of Tl 6p lies far down, among the s bands, which pull its lower mark down to −14.0 eV, and can pull its centre too, which comes out at −3.71 eV, so neither is given as a value.", "Part of Ac 6d lies far down, among the s bands, which pull its lower mark down to −13.8 eV, and can pull its centre too, which comes out at −3.72 eV, so neither is given as a value.", "The highest energy at which Cs 5p holds most of the states is −7.01 eV, and the next band begins 2.30 eV above that.", "The remaining notes are on the crystal's structure and ground state.", "The crystal's relaxation moved far from the starting structure."]}, "run_times": {"this_property": ["Our DFT code, r²SCAN+rVV10 single point with density of states (10 atoms, 4×4×4 k-mesh, 8×8×8 k-mesh for the density of states): 59 s on 16 vCPUs (Intel Xeon)."]}}